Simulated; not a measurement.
{"formula": "CaCo2In3", "space_group": "Cmcm", "property": "magnetic moments under pressure", "method": {"name": "r²SCAN, from cells of slightly less and more volume with the shape and atoms relaxed, at 0 K", "program": "dft", "known_error": "In our tests of r²SCAN on three strongly magnetic metals, the net moment's fall with pressure was within 12% of the measured one in two of them, but three times too small in YFe₂, and in 29 crystals whose d ln m/d ln V was 1 or more, another meta-GGA found no magnetic order in half, and typically differed by a factor of two in the rest."}, "notes": ["The remaining notes are on the crystal's structure and ground state.", "r²SCAN puts the magnetic metals Cr, Fe and Co too low in energy beside many of their compounds, so one that has been made can seem unstable, most of all where that element is among its competing phases.", "r²SCAN can give a metal moments that are too large, or that the real one lacks, and can choose the wrong order."], "caution": "The crystal's structure or ground state is in some doubt; see the notes after the results.", "values": {"log_moment_slope_with_log_volume": 0.64, "hydrostatic_bulk_modulus_GPa": 52.7}, "structure": {"cell": {"a": 9.893, "b": 9.009, "c": 5.43}, "sites": [["Ca", "4c", 0, 0.1144, 0.25], ["Co", "8e", 0.2643, 0, 0], ["In", "4c", 0, 0.4691, 0.25], ["In", "8g", 0.1773, 0.7632, 0.25]], "relaxed_in": "r²SCAN", "starting_structure": "a guess, made by putting other elements into a known structure and scaling its cell"}, "ground_state": {"method": "r²SCAN", "program": "dft", "energy_above_hull_meV_per_atom": 210, "magnetic_order": "ferromagnetic"}, "notes_on_the_results": {"notes": ["With 2% less and more volume (steps of 0.02 in ln V), and the shape and atoms relaxed, in the same magnetic order, the pressure changes by +1.15 and −0.96 GPa, which is a bulk modulus of 52.7 GPa. Each 1% of volume changes a by 0.40%, b by 0.14% and c by 0.47%.", "The integral of the spin density's size, which is 0.65 μB per atom, changes by −1.44% when squeezed and by +1.11% when stretched, so d ln m/d ln V is 0.64. The net moment changes by −0.047 and +0.038 μB per formula unit.", "The remaining notes are on the crystal's structure and ground state.", "The crystal's relaxation moved far from the starting structure."]}, "run_times": {"this_property": ["r²SCAN relaxation in a fixed cell, 6 runs (12 atoms, 360 k-points, spin-polarised): from 65 s (3 steps) to 2.5 min (4 steps) on 16 vCPUs (Intel Xeon), summing to 11 min."]}}